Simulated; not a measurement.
{"formula": "Li2Pb2CuB4O10", "space_group": "C2/c", "property": "refractive index and optical absorption", "method": {"name": "r²SCAN by independent particles, moved to HSE06's gap, without excitons, local fields, phonons or spin–orbit coupling", "program": "dft", "known_error": "We have no test on magnets, and in our tests on 54 other crystals with direct gaps over 1.2 eV, it missed the refractive index measured below the gap by 3% on average."}, "notes": ["The onsets share the error of HSE06's gap. In our tests on nine magnetic oxides of copper, HSE06's gap was always wider than the measured one, by 1.4 eV on average.", "Coordinates of k are in the reciprocal axes of the conventional cell.", "The remaining notes are on the crystal's structure and ground state.", "r²SCAN binds monovalent Cu in oxides too weakly against divalent Cu and the metal, by about 0.1 eV for each Cu atom in our test against measurement. So it makes Cu₂O unstable against CuO and Cu, though the real one is stable.", "r²SCAN can choose the wrong magnetic order, or give one to a crystal that really has none."], "caution": "Some of these results are doubtful; see the notes after them.", "values": {"refractive_index_at_long_wavelengths": 1.77, "electronic_permittivity": 3.15, "refractive_index_at_589_nm": 1.8, "refractive_index_at_589_nm_by_polarisation": {"nearly perpendicular to the bc plane": 1.76, "along b": 1.82, "at 7° from c": 1.83}, "birefringence_at_long_wavelengths": 0.064, "birefringence_at_589_nm": 0.068, "abbe_number": 42, "onset_of_direct_absorption_at_1_per_μm_eV": 4.23, "onset_above_band_gap_eV": 0.03, "onset_of_direct_absorption_at_10_per_μm_eV": 5.36, "direct_absorption_at_589_nm_per_μm": 0, "efficiency_of_an_ideal_solar_cell_0.5_μm_thick_by_direct_absorption_percent": 0.0}, "structure": {"cell": {"a": 16.764, "b": 4.816, "c": 13.904, "beta": 125.17}, "sites": [["Li", "8f", 0.1845, 0.1858, 0.1336], ["Pb", "8f", 0.0321, 0.1783, 0.6397], ["Cu", "4c", 0.25, 0.25, 0], ["B", "8f", 0.1256, 0.2918, 0.4795], ["B", "8f", 0.1514, 0.3166, 0.3179], ["O", "8f", 0.0833, 0.1208, 0.518], ["O", "8f", 0.1165, 0.1899, 0.3786], ["O", "8f", 0.1262, 0.1977, 0.2154], ["O", "8f", 0.1678, 0.4649, 0.03], ["O", "8f", 0.2027, 0.4429, 0.8549]], "relaxed_in": "r²SCAN", "starting_structure": "a calculated one from the Materials Project"}, "ground_state": {"method": "r²SCAN", "program": "dft", "energy_above_hull_meV_per_atom": 8, "magnetic_order": "antiferromagnetic", "kind_of_order_is_decided_in_this_method": false}, "notes_on_the_results": {"notes": ["Every transition is moved up by 2.24 eV, which makes the least direct gap 4.23 eV, as in HSE06. The band gap in HSE06 is 4.20 eV, and without phonons nothing is absorbed between the two.", "The transition across r²SCAN's least direct gap, at a point near k = (0.49, 0.11, 0.12), is weak: its Kane energy 2|p|²/m is 0.01 eV, as a mean over polarisations. No transition at that point up to 3.0 eV higher has a mean Kane energy of 1 eV.", "Some polarisation reaches 1 per μm at 4.23 eV, but from 4.31 to 5.01 eV none does, and only at 5.39 eV do they all. The first polarisation lies at 55° from a and the last at 22° from a, 77° apart. In between, the strongest absorption falls back to 0.00 per μm, at 4.44 eV.", "Up to 11 eV, the mean ε₂, smoothed, has peaks of 1.1 at 6.0 eV and 4.0 at 8.6 eV.", "The shift exceeds the gap that it corrects, so the strength of the absorption near the edge is uncertain. Where that absorption is strong, the index is uncertain too, even at long wavelengths. In a magnet one shift for all transitions is crude, and those within an ion's own shell, which colour many such crystals, are missing. If p, d or f levels of Pb form a band edge, spin–orbit coupling mixes them, which can brighten a weak or forbidden transition, though not one that parity forbids, and can shrink the spread between polarisations.", "A weaker band lies below the main absorption, and the onset at 1 per μm may be either's.", "The remaining notes are on the crystal's structure and ground state.", "The magnetic order is undecided, since the lowest states are too close to rank with confidence.", "The gap depends on the order: in r²SCAN and on the same k-points, another state, with a net moment of 1.0 μB per formula unit, has a gap that is 0.12 eV narrower.", "Without a U, the gap in r²SCAN of a compound with moments on an open d shell can be several times too narrow."]}, "run_times": {"this_property": ["HSE06 single point with band energies (38 atoms, 24 k-points, bands at 6 k-points, spin-polarised): 2.6 min on 16 vCPUs (AMD EPYC).", "r²SCAN single point with independent-particle optics, 2 runs (38 atoms, 108 k-points, spin-polarised): 2.2 min (1 k-point for the optics, 52 empty bands) and 35 min (104 empty bands) on 16 vCPUs (AMD EPYC).", "Together these used 11 vCPU-hours."]}}